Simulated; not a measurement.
{"formula": "BaCaSbF7", "space_group": "P2_1/c", "property": "lattice thermal conductivity", "of": {"temperature_K": 600}, "method": {"name": "the phonons' Boltzmann equation with three-phonon, four-phonon and isotope scattering, and wave-like tunnelling between branches, on forces from r²SCAN", "program": "The DFT code, phono3py 4.13 and FourPhonon 1.3, with our own scripts for the force constants", "known_error": "In our tests near 300 K, some in PBEsol, crystals that were too anharmonic for this method or had imaginary modes came out at 0.3 to 4 times the measured value."}, "notes": ["The crystal is taken as perfectly ordered, and any mixing of its elements on one kind of site, as in a solid solution, would usually lower the conductivity, and greatly if their masses differ widely.", "Wavevectors q are in the reciprocal axes of the conventional cell.", "The values leave out spin–orbit coupling.", "The remaining notes are on the crystal's structure and ground state.", "The gap of a halide in r²SCAN is typically 25 to 35% too narrow, by our tests."], "caution": "Some of these results are doubtful; see the notes after them.", "structure": {"cell": {"a": 5.862, "b": 11.425, "c": 9.491, "beta": 96.08}, "sites": [["Ba", "4e", 0.2456, 0.1449, 0.0346], ["Ca", "4e", 0.2039, 0.5391, 0.1716], ["Sb", "4e", 0.289, 0.6694, 0.7769], ["F", "4e", -0.0035, 0.7152, 0.1963], ["F", "4e", 0.0001, 0.5104, 0.6521], ["F", "4e", 0.1061, 0.5789, 0.9327], ["F", "4e", 0.2781, 0.7106, 0.432], ["F", "4e", 0.3988, 0.1281, 0.5953], ["F", "4e", 0.4634, 0.0236, 0.8515], ["F", "4e", 0.4834, 0.6887, 0.2042]], "relaxed_in": "r²SCAN", "starting_structure": "a calculated one from the Alexandria database"}, "values": {"conductivity_W_per_m_K": null}, "ground_state": {"method": "r²SCAN", "program": "dft", "energy_above_hull_meV_per_atom": 71, "magnetic_order": "none"}, "notes_on_the_results": {"notes": ["The conductivity isn't settled, since in displacements as large as thermal motion's at 600 K the cubic forces are 30.1% of the harmonic ones, and we trust force constants of the lattice at rest only up to 30%. The fitted force constants give no imaginary phonon.", "Its phonons' widths are on average 21.3% of their frequencies, counting none as over 100%, where we trust this perturbation theory only up to 8%. The solution itself came to 0.76 W/(m K), as a mean over directions. That and the figures below may be far off, and count as no values. In our tests, crystals that were too anharmonic mostly came out at 0.4 to 0.9 times their measured conductivities, but CuI at 4 times. The force constants were fitted to the forces in 70 randomly displaced supercells, with Born charges found by perturbation theory with r²SCAN.", "By direction, the solution came to 0.78 W/(m K) along a, 0.78 along b and 0.72 along c, and its principal values are 0.69, 0.78 and 0.81. The lowest lies 26° from c.", "The heat capacity is 2.55 MJ/(m³ K). In displacements as large as classical thermal motion's, the cubic forces are 30% of the harmonic ones. The strongest bonds set that figure, which says little of a loosely held atom. Over all the modes, most of which carry little heat, the phonons' widths are on average 21.3% of their frequencies. Four-phonon collisions make 28% of the scattering of those that carry the heat.", "Half of the heat is carried by phonons below 38 cm⁻¹, and nine tenths below 302, in a spectrum that reaches 508. Half is carried by free paths of over 0.77 nm, in modes that hold 1.4% of the heat capacity. Half is carried by phonons that are faster than 1.4 km/s, and half by those that live longer than 0.57 ps. These medians follow whichever modes still carry the heat, so more scattering can raise them.", "By frequency, in steps of 50 cm⁻¹ from zero, the shares of the heat are 59, 14, 6, 4, 3, 4, 2 and 3%, with 5% above 400. By branch, counted from the lowest at each wavevector, the first 6 carry 16, 21, 14, 5, 2 and 2%, and the other 114 together 40%.", "These are the 8 modes with the largest shares of the heat on this mesh of 105 wavevectors, each with its number of equivalent wavevectors, its frequency, speed and lifetime, and their joint share: branch 2 at q = (0, 0, 1/5), ×2, 12 cm⁻¹, 2.0 km/s, 5.2 ps, 3.5%; branch 3 at q = (0, 0, 1/5), ×2, 26 cm⁻¹, 3.5 km/s, 1.8 ps, 3.5%; branch 3 at q = (1/7, 0, 0), ×2, 30 cm⁻¹, 3.2 km/s, 1.5 ps, 3.1%; branch 1 at q = (1/7, 0, 0), ×2, 15 cm⁻¹, 2.0 km/s, 3.8 ps, 3.1%; branch 2 at q = (1/7, 0, −1/5), ×2, 21 cm⁻¹, 2.4 km/s, 3.1 ps, 3.1%; branch 2 at q = (1/7, 0, 0), ×2, 16 cm⁻¹, 2.0 km/s, 2.3 ps, 1.9%; branch 2 at q = (1/7, 0, 1/5), ×2, 25 cm⁻¹, 2.1 km/s, 2.6 ps, 1.8%; branch 2 at q = (0, 1/3, 0), ×2, 21 cm⁻¹, 1.9 km/s, 1.7 ps, 1.7%. The modes nearest Γ also stand for the longer waves that the mesh misses, so their shares, and those of the lowest frequencies, depend on the mesh. The four-phonon rates are sampled at random, so the lifetime and share of a mode that is scattered mostly that way can be far off.", "It would be 6% higher without four-phonon scattering, the same with one isotope of each element, and the same by relaxation times, which treat every collision as resisting the flow. Tunnelling between modes gives 85% of it, or 0.65 W/(m K), which is left out of the shares of the heat above. In grains of 100 nm, whose walls scatter every phonon, it is 0.76 W/(m K), or 100% as much. That includes 0.65 W/(m K) of tunnelling, which was calculated again with the walls' scattering added to the modes' widths. Of the heat in those grains, tunnelling aside, half is carried below 40 cm⁻¹ and nine tenths below 307, and the lowest three branches carry 50%. With tunnelling, the conductivity within such a grain is 0.77 W/(m K) along a, 0.78 along b and 0.71 along c. Tunnelling isn't calculated again for the mean values without four-phonon scattering and with one isotope of each element, but is held at 0.65 W/(m K).", "By the fitted force constants, the lowest optical mode at Γ is 27 cm⁻¹, with 56% of its kinetic energy on Ba, 22% on F and 14% on Sb; and the lowest mode of the waves that double the cell, at q = (0, 1/2, 0), is 17 cm⁻¹, with 39% of its kinetic energy on Ba, 28% on F and 24% on Sb. Under 40 cm⁻¹ the fit can be off by tens of cm⁻¹, and can hide a weak instability. A mode can be low because its atoms are heavy, so these shares needn't show which atom is held most loosely.", "At 600 K its phonons are strongly damped. Heat then also shifts their frequencies, which is left out, and can change the value by a third or more.", "A separate calculation of its harmonic spectrum, by frozen waves, found no imaginary mode at its own wavevectors."]}, "run_times": {"this_property": ["Drawing of randomly displaced supercells: 6 s on 4 vCPUs (AMD EPYC).", "r²SCAN single point, 74 runs: from 9 s (120 atoms, 2 k-points) to 90 s (200 atoms, 4 k-points) on 16 vCPUs, summing to 44 min.", "r²SCAN DFPT permittivity and Born charges with their ground state (40 atoms, 20 k-points, further k-points of its own for the field's response): 22 s on 16 vCPUs (AMD EPYC).", "phono3py and FourPhonon, phonon Boltzmann transport with three-phonon scattering and randomly sampled four-phonon processes, after a fit of force constants to given forces (40 atoms, 105 three-phonon q-points): 13 min on 16 vCPUs (AMD EPYC).", "Together these used 15 vCPU-hours."]}}